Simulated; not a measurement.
{"formula": "VNi6Al", "space_group": "P4/mmm", "property": "optical response and colour of a metal", "method": {"name": "r²SCAN", "program": "dft", "known_error": "In our tests on 21 metals, its reflectance near 633 nm missed the measured one by 4 percentage points in the median, but by 19 to 28 in copper, TiN and AuAl₂, and in an earlier test by 38 in VN."}, "notes": ["The spectrum is that of independent particles, without local fields or spin–orbit coupling. The free electrons' damping isn't calculated, but taken as 0.1 eV. The transitions between bands are smeared by 0.1 eV, and their lifetimes, which would smooth peaks and dips, are left out.", "A reflectance is a flat surface's at normal incidence, and the colour is that of its mirror reflection in daylight. They and ε are means over polarisations. The film is free-standing and has that mean ε, and the sunlight is AM1.5G. The sphere is far smaller than the wavelength, and a value for a range is a mean over photon energy.", "The lowest plasmon is taken as the first energy at which ε₁ rises through zero with an ε₂ under 2, or under 5 if that zero is sharp. The strongest peak of energy loss can lie far higher. Over 8 eV ε₁ often grazes zero, so the plasmon can be many eV wide, and another zero could have counted. Its energy hasn't been tested against measurement."], "values": {"unscreened_plasma_energy_of_free_electrons_eV": 2.01, "polarisation_of_plasmon_and_onset": "none, as they are those of the mean ε", "lowest_plasmon_eV": 12.91, "interband_onset_eV": null, "reflectance_percent": {"450 nm": 66, "550 nm": 70, "633 nm": 69, "650 nm": 71}, "permittivity_at_633_nm": {"ε1": -13, "ε2": 37}, "interband_ε2": {"0.5 eV": 30, "0.75 eV": 70, "1 eV": 61, "1.25 eV": 59, "1.5 eV": 64, "2 eV": 36, "3 eV": 15, "5 eV": 5.8}, "plasmonic_quality_−ε1/ε2_at_633_nm": 0.35, "colour_CIELAB": {"L*": 87, "a*": -2, "b*": 3, "C*": 3}, "sunlight_absorbed_by_an_opaque_piece_percent": 32, "daylight_through_a_10_nm_film_percent": 12, "width_of_hyperbolic_range_eV": 0.0, "absorption_of_a_small_sphere_in_water_um2_per_um3": {"400 to 700 nm": 10, "700 to 1350 nm": 2.1}, "mean_interband_ε2_from_800_to_2500_nm": 60}, "structure": {"cell": {"a": 3.522, "c": 7.014}, "sites": [["V", "1a", 0, 0, 0], ["Ni", "1c", 0.5, 0.5, 0], ["Ni", "1d", 0.5, 0.5, 0.5], ["Ni", "4i", 0, 0.5, 0.2445], ["Al", "1b", 0, 0, 0.5]], "relaxed_in": "r²SCAN", "starting_structure": "a calculated one, made by putting other elements into a structure from the Materials Project or the Crystallography Open Database and relaxing it with the learned potential PET-OMat"}, "ground_state": {"method": "r²SCAN", "program": "dft", "energy_above_hull_meV_per_atom": 0, "magnetic_order": "none"}, "notes_on_the_results": {"notes": ["The mean ε₁ first rises through zero at 0.21 eV, but with an ε₂ of 45 that is too damped to count as a plasmon. The lowest zero that is sharp, or has little loss, is the plasmon at 12.91 eV.", "Up to 8 eV, the mean ε₂ of the transitions between bands has local peaks of 76 at 0.8 eV, 64 at 1.5 eV and 7.0 at 6.3 eV. It is already over 1 at 0.3 eV, the lowest energy that is looked at, so no onset is given. A clear window, in which it stays under 1 just above the plasmon, is looked for only where the plasmon lies under 5 eV.", "At 633 nm, depending on the polarisation, it reflects 72% across c and 64% along c, a contrast of 8 points.", "The absorption of a small sphere of it in water has no strong, clear peak between 0.5 and 5 eV, but rises to 92 μm² per μm³ by 5 eV. The sphere's plasmon needs ε₁ near −3.5 and a small ε₂.", "From 5.80 eV to 6.18 eV, ε₁ is negative for one polarisation and positive for another, and that is the widest of several such stretches. But to count as hyperbolic it has to be larger in size than ε₂ in both, and no such range is 0.05 eV wide. Within that stretch it comes nearest at 5.93 eV, where ε is 0.90 + 5.2i across c and −0.91 + 5.4i along c."]}, "run_times": {"this_property": ["r²SCAN single point with independent-particle optics (8 atoms, 648 k-points, 324-point k-mesh for the optics, 129 bands, k·p interpolation between the k-points): 1.7 min on 4 vCPUs (AMD EPYC)."]}}